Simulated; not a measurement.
{"formula": "Sr5CaSe6", "space_group": "C2/m", "property": "relaxed structure and formation energy", "method": {"name": "r²SCAN+rVV10", "program": "dft", "known_error": "On compounds with a large volume per atom in our tests, it missed measured formation enthalpies by 0.06 eV per atom and volumes by 1.7% on average. Its competing phases and elements may have used one too. Put on one zero, their energies agreed within 0.13 meV per atom in nine of ten, but about one magnetic run in fifty ended in another state."}, "notes": ["A learned potential took the relaxation's first steps, and DFT finished it. No distortion of lower symmetry was looked for, except any that an order of spins or orbitals brings, so the crystal may be unstable against one.", "The hull is built from a list of measured and predicted phases of these elements, in the same method. Most of those were relaxed by a learned potential and then loosely by DFT, which in a few left the potential's cell as it was.", "A label such as Sr1 counts that element's sites, in the structure's order.", "The formation energy is relative to fcc Sr (ferromagnetic in r²SCAN+rVV10, unlike the real metal; the moments lower that metal by about 8 meV per Sr atom), fcc Ca and trigonal Se.", "Our list of phases has no other structure of this formula, so none was compared.", "The gap in r²SCAN+rVV10 is typically 20 to 30% too narrow, by our tests."], "structure": {"cell": {"a": 7.581, "b": 13.13, "c": 7.579, "beta": 109.49}, "sites": [["Sr", "2a", 0, 0, 0], ["Sr", "4g", 0, 0.3324, 0], ["Sr", "4h", 0, 0.1665, 0.5], ["Ca", "2d", 0, 0.5, 0.5], ["Se", "4i", 0.256, 0, 0.7455], ["Se", "8j", 0.2449, 0.3369, 0.7457]], "relaxed_in": "r²SCAN+rVV10", "before_relaxation": {"source": "a calculated one from the Alexandria database", "space_group": "C2/m", "cell": {"a": 7.654, "b": 13.258, "c": 7.653, "beta": 109.48}, "sites": [["Sr", "2a", 0, 0, 0], ["Sr", "4g", 0, 0.3329, 0], ["Sr", "4h", 0, 0.1665, 0.5], ["Ca", "2d", 0, 0.5, 0.5], ["Se", "4i", 0.2559, 0, 0.7451], ["Se", "8j", 0.245, 0.3369, 0.746]]}}, "values": {"formation_energy_eV_per_atom": -2.371, "energy_above_hull_meV_per_atom": 8, "cohesive_energy_eV_per_atom": 4.72, "band_gap_eV": 2.56, "gap_is_direct": false, "least_direct_gap_eV": 3.09, "density_g_per_cm3": 4.45, "volume_Å3_per_atom": 29.63, "magnetic_order": "none", "dimensions_of_bonding": 3, "is_polar": false, "nearest_neighbours_Å": {"Ca–Se": 3.03, "Sr–Se": 3.09}, "neighbours": {"Sr1": "6 Se (4 at 3.09 and 2 at 3.16 Å) [SrSe₆ octahedron]", "Sr2": "6 Se (2 at 3.09, 2 at 3.10 and 2 at 3.15 Å) [SrSe₆ octahedron]", "Sr3": "6 Se at 3.10 Å [SrSe₆ octahedron]", "Ca": "6 Se at 3.03 Å [CaSe₆ octahedron]", "Se1": "1 Ca at 3.03 Å and 5 Sr (4 at 3.10 and 1 at 3.16 Å)", "Se2": "1 Ca at 3.03 Å and 5 Sr (2 at 3.09, 2 at 3.10 and 1 at 3.15 Å)"}, "lowest_mixture_of_other_formulas": [{"formula": "SrSe", "space_group": "Fm-3m", "share_of_atoms": 0.833, "formation_energy_eV_per_atom": -2.388, "structure_is_from": "the Materials Project"}, {"formula": "CaSe", "space_group": "Fm-3m", "share_of_atoms": 0.167, "formation_energy_eV_per_atom": -2.337, "structure_is_from": "the Materials Project"}], "energy_above_that_mixture_meV_per_atom": 8}, "notes_on_the_results": {"notes": ["Through their 6 Se, Sr1 and Sr2 each share edges with 10 Sr and 2 Ca, and corners with 4 Sr (Sr–Se–Sr 178°) and 2 Ca. Through its 6 Se, Sr3 shares edges with 9 Sr and 3 Ca, and corners with 6 Sr (Sr–Se–Sr 178°). Through its 6 Se, Ca shares edges with 12 Sr, and corners with 6 Sr.", "The relaxed crystal is itself among the listed phases, one from Alexandria.", "No moments survive from a start with parallel spins.", "The band gap is indirect, from Γ to the zone-boundary point k = (0, 1, 0). The least direct gap lies at a point near k = (0, 0.8, 0). Here k is in the reciprocal axes of the conventional cell."]}, "run_times": {"relaxation_and_ground_state": ["The learned potential PET-MAD, first guess at the structure, which DFT may not use (12 atoms): 13 s on 4 vCPUs (AMD EPYC).", "r²SCAN+rVV10 single point (12 atoms, 3×3×3 k-mesh, spin-polarised): 15 s on 4 vCPUs (AMD EPYC).", "r²SCAN+rVV10 single point (12 atoms, 5×5×5 k-mesh): 13 s on 16 vCPUs (AMD EPYC).", "r²SCAN+rVV10 relaxation (12 atoms, 3×3×3 k-mesh, 4 steps): 9 s on 16 vCPUs (AMD EPYC).", "r²SCAN+rVV10 single point with band energies, 2 runs (12 atoms, 3×3×3 k-mesh): 9 s (bands at 27 k-points) and 12 s (bands at 77 k-points) on 16 vCPUs (AMD EPYC).", "Together these used 13 vCPU-minutes."]}}